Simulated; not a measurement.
{"formula": "Co4SnS8", "space_group": "F-43m", "property": "piezoelectric response", "method": {"name": "r²SCAN, from the Berry phases and stresses of strained cells, the Born charges and the vibrations at Γ, at 0 K", "program": "dft", "known_error": "In our tests of r²SCAN on three crystals like wurtzite, d₃₃ was 2 to 20% from the measured one, and a soft crystal's coefficients, or those whose electrons' and atoms' parts largely cancel, can be much further off."}, "notes": ["The coefficients are the independent ones of one domain, in Voigt's notation, with x along a and y in the plane of a and b. e is for a held strain, and d for a free crystal. Both change sign in the inverted crystal.", "The values leave out spin–orbit coupling."], "caution": "Some of these results are doubtful; see the notes after them.", "values": {"largest_longitudinal_e_C_per_m2": 0.06, "largest_longitudinal_d_pC_per_N": 0.5, "largest_shear_d_pC_per_N": 0.9, "size_of_hydrostatic_d_pC_per_N": 0.0, "largest_longitudinal_g_mV_m_per_N": 4.4, "largest_thickness_coupling_k2_percent": 0.0, "largest_shear_thickness_coupling_k2_percent": 0.0, "largest_clamped_film_e31f_C_per_m2": 0.05, "largest_harvesting_figure_GPa": 0.02, "e_C_per_m2": {"e14": 0.05}, "d_pC_per_N": {"d14": 0.9}, "elastic_constants_GPa": {"C11": 117, "C12": 64.8, "C44": 53.5}}, "structure": {"cell": {"a": 9.742}, "sites": [["Co", "16e", 0.3808, 0.3808, 0.3808], ["Sn", "4a", 0, 0, 0], ["S", "16e", 0.1429, 0.1429, 0.1429], ["S", "16e", 0.6075, 0.6075, 0.6075]], "relaxed_in": "r²SCAN", "starting_structure": "a calculated one from the Alexandria database"}, "ground_state": {"method": "r²SCAN", "program": "dft", "energy_above_hull_meV_per_atom": 48, "magnetic_order": "none"}, "notes_on_the_results": {"notes": ["The longitudinal e is largest in size along [111], at +0.06 C/m². Of that, −0.14 comes from the electrons with the atoms held, and +0.20 from the atoms' shifts, to which the vibration at 119 cm⁻¹ (63% Sn, 22% S and 15% Co, by kinetic energy) gives +0.12.", "A plate's most nearly longitudinal thickness vibration has a coupling k² of under 0.1%, however the plate is cut. A shear thickness vibration's k² is under 0.1% in any cut.", "In a film that its substrate holds in the plane, the transverse coefficient e₃₁,f, which is the charge on its faces for a stretch in the plane, is up to 0.05 C/m² in size, with the film's normal along [001]. With that normal, e₃₁,f is −0.05 C/m² for a stretch along (x, y, z) = (0.71, −0.71, 0.00), against +0.05 for one across that. Of the −0.05, +0.12 comes from the electrons with the atoms held, and −0.17 from the atoms' shifts, to which the vibration at 119 cm⁻¹ (63% Sn, 22% S and 15% Co, by kinetic energy) gives −0.10. The harvesting figure e₃₁,f²/ε is under 0.1 GPa.", "In size, the largest longitudinal d is 0.5 pC/N, along [111]. The largest voltage coefficient g of a plate with electrodes on its faces, which is d over the free crystal's permittivity, both along its normal, is 4.4 mV m/N, along [111]. The largest shear coefficient of any cut is 0.9 pC/N in size, with the field along [001], and the shear in the plane normal to the field. The crystal isn't polar, so an equal pressure on all sides gives no polarisation.", "No total e here reaches 0.1 C/m², and two programs' values can differ by 0.02 C/m², so e and the figures that follow from it are rough.", "The remaining notes are on the crystal's structure and ground state.", "At its size, the gap in r²SCAN is typically 20 to 40% too narrow, by our tests, and can be under half the real one."]}, "run_times": {"this_property": ["r²SCAN DFPT Γ-point phonons, permittivity and Born charges with their ground state (13 atoms, 5×5×5 k-mesh, further k-points of its own for the field's response): 40 s on 16 vCPUs (AMD EPYC).", "r²SCAN single point with Berry-phase polarisation, 3 runs (13 atoms, 7×7×7 k-mesh): 15 to 40 s each on 4 vCPUs (Intel Xeon), summing to 95 s.", "Together these used 17 vCPU-minutes."]}}